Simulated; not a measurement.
{"formula": "Hf3Si2", "space_group": "P4/mbm", "property": "relaxed structure and ground state", "method": {"name": "AM05", "program": "VASP 6.6.1", "in_general": "The crystal is relaxed with density functional theory in VASP, a plane-wave PAW code, using AM05, a GGA functional, with spin. DFT starts from a learned potential's guess (PET-MAD or PET-OMat) where that lies near the starting structure, and from the starting structure too where the guess goes far. A few collinear magnetic orders are tried wherever a moment survives, and the relaxation keeps the starting symmetry unless such an order lowers it. All this is at 0 K, for perfectly ordered crystals, without zero-point energy, spin–orbit coupling, a Hubbard U or long-range dispersion forces. VASP gives the energies, forces and stresses, and our own optimiser moves the atoms and the cell, with the stress corrected for the finite cutoff."}, "structure": {"cell": {"a": 6.979, "c": 3.597}, "sites": [["Hf", "2a", 0, 0, 0], ["Hf", "4h", 0.1738, 0.6738, 0.5], ["Si", "4g", 0.3764, 0.8764, 0]], "relaxed_in": "AM05", "starting_structure": "a calculated one from the Materials Project", "before_relaxation": {"space_group": "P4/mbm", "cell": {"a": 6.99, "c": 3.663}, "sites": [["Hf", "2a", 0, 0, 0], ["Hf", "4h", 0.1732, 0.6732, 0.5], ["Si", "4g", 0.3764, 0.8764, 0]]}}, "values": {"volume_Å3_per_atom": 17.52, "density_g_per_cm3": 11.21, "formation_energy_eV_per_atom": -0.889, "band_gap_eV": 0.0, "magnetic_order": "none"}, "notes_on_the_results": {"notes": ["Relaxed Hf₃Si₂: space group P4/mbm, 10 atoms in the primitive cell, 17.52 Å³ per atom, 11.21 g/cm³", "Neighbours: Hf1 has 4 Si at 2.77 Å and 10 Hf (8 at 3.14 and 2 at 3.60 Å). Hf2 has 6 Si (2 at 2.69 and 4 at 2.77 Å) and 11 Hf at 3.14 to 3.65 Å. Si has 1 Si at 2.44 Å and 8 Hf (2 at 2.69 and 6 at 2.77 Å).", "Formation energy: −0.889 eV per atom, from hcp Hf (space group P6_3/mmc) and Si (space group Fd-3m).", "Magnetism: no moments. No lower state came from starting with parallel spins.", "Band gap (AM05): none, so it is a metal. The density of states at the Fermi level, averaged over about 0.1 eV, is 0.68 per eV per atom."]}, "run_times": {"this_calculation": ["VASP, AM05 single point, 4 runs (10 atoms): from 36 s (24 k-points, spin-polarised, light settings) to 3.4 min (160 k-points, spin-polarised, light settings) on 16 vCPUs, summing to 6.6 min.", "The learned potential PET-OMat, finite-difference Hessian to precondition DFT's relaxation, 2 runs (10 atoms): 9 to 16 s each on 4 vCPUs (Intel Xeon).", "VASP, AM05 relaxation, 2 runs (10 atoms): 1.9 min (108 k-points, 5 steps) and 1.9 min (252 k-points, 3 steps) on 16 vCPUs.", "VASP, AM05 single point with band energies (10 atoms, 252 k-points, bands at 93 k-points): 4.0 min on 16 vCPUs (AMD EPYC).", "Together these used 3.9 vCPU-hours."]}}